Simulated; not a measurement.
{"material": "amorphous Sb₂₈Te₇₂", "family": "infrared chalcogenide glasses", "design": {"base": "Te", "second": "Sb", "second_percent": 28, "third": null, "third_percent": 0, "fourth": null, "fourth_percent": 0}, "nominal_atomic_percent": {"Sb": 28.0, "Te": 72.0}, "method": "One cell of this glass, which learned potentials quenched from the melt and DFT then relaxed. One cell's values scatter about the glass's. The melts were cooled under a load, which was chosen to bring six trial glasses near their measured densities. So fast a quench leaves more disorder than a real glass has, and the composition may really crystallise or unmix. The cells were relaxed in r²SCAN+rVV10 at one k-point, without spin, first by VASP and then more tightly by our DFT code, which moved this cell's atoms by up to 0.57 Å. The density, the neighbours, the spectrum and HSE06's levels are our DFT code's, of the cells as it left them. The moduli, the formation energy and any dielectric constant are VASP's, of the cells as VASP had left them. A cell counts as relaxed if no force is over 0.15 eV/Å. A learned potential proposes how the ions follow a strain or a field, and directions in which it slides are pinned. That can leave one cell's modulus a fifth too high. The moduli are Voigt's averages, an upper bound. Neighbours are counted within 0.4 Å of the sum of their covalent radii but not across four-membered rings, and their means are over the atoms. The mean bond length averages each kind of bond's median. The formation energy is from the elements' crystals and molecules, whose runs had their own cutoff and k-meshes, with no correction. The electrons' responses are plain r²SCAN's. The spectrum is our DFT code's, of independent electrons on a 2×2×2 mesh, with the empty bands raised by HSE06's shift. Tauc's line is fitted where α is 100,000 to 400,000 per cm. The index is at 1550 nm, from that spectrum alone. The index leaves out the defects' absorption, below the Tauc gap or under 0.25 eV in r²SCAN. A nearly gapless cell's index can be a fifth from the others'. In plain r²SCAN this cell's gap is 0.61 eV at Γ, but 0.45 eV on the spectrum's mesh, so a gap at Γ overstates its band gap.", "check_against_measurements": {"summary": "Against measurements on chalcogenide films and glasses, this method's mean error, and its root-mean-square error in a change, were: density 3% low and 4% (32 cases, and 1 with no value); Young's modulus 14% low and 20% (32 cases); index 7% high and 11% (18 cases); dielectric constant κ 4% high and 24% (8 cases, and 2 with no value); Tauc gap 22% low and 29% (27 cases). Over amorphous materials of all sorts, they were 1% high and 2% for 50 bond lengths, and 1% high and 13% for 53 coordination numbers. Between like materials the Tauc gap did no better than predicting no change. There were too few cases to judge dielectric constant κ. No formation energy or thermal conductivity was compared. The check didn't have our DFT code's relaxation, spectra and levels, so the errors with those are untested.", "properties": {"density": {"bar": "met", "least_change_taken_as_resolved": "10%"}, "Young's modulus": {"bar": "missed, with an error in a change of 20%, against a bar of 13% and 44% for predicting no change", "least_change_taken_as_resolved": "22%"}, "refractive index": {"bar": "missed, with an error in a change of 11%, against a bar of 3.5% and 22% for predicting no change", "least_change_taken_as_resolved": "13%"}, "mean bond length": {"bar": "missed, with an error in a change of 2.7% among films, against a bar of 2% and 22% for predicting no change", "least_change_taken_as_resolved": "4%"}, "mean coordination number": {"bar": "missed, with an error in a change of 13% (15% among films), against a bar of 10% and 69% for predicting no change", "least_change_taken_as_resolved": "17%"}}, "failed": {"Tauc gap, between like materials": "an error in a change of 29%, against a bar of 9% and 24% for predicting no change"}}, "atoms_in_the_cell": {"Sb": 28, "Te": 72}, "density_g_per_cm3": 5.77, "youngs_modulus_gpa": null, "mean_coordination": 2.58, "mean_bond_length_angstrom": 2.884, "formation_energy_ev_per_atom": 0.03, "refractive_index": 4.754, "tauc_gap_ev": 0.719, "bulk_modulus_gpa": null, "shear_modulus_gpa": null, "hse06_gap_between_levels_at_gamma_ev": 0.864, "failures": ["It gave no response to a field. As VASP had left it, its gap in r²SCAN is under 0.25 eV, which is too narrow for a finite field."], "structure_from_the_learned_potential": {"cubic_cell_side_angstrom": 15.03, "positions_angstrom": {"Sb": [[6.97, 10.941, 11.576], [12.432, 5.71, 3.922], [3.094, 5.842, 10.465], [12.644, 9.407, 6.778], [6.847, 2.402, 3.502], [4.458, 13.4, 3.164], [6.748, 3.837, 10.122], [12.973, 13.407, 0.41], [3.27, 8.959, 3.392], [5.922, 7.88, 6.254], [9.992, 0.9, 1.933], [10.777, 12.431, 11.76], [2.333, 10.236, 11.453], [2.634, 3.933, 13.721], [6.591, 6.759, 2.175], [9.348, 5.287, 13.388], [13.174, 13.494, 8.394], [3.267, 0.49, 5.504], [3.605, 4.922, 4.416], [0.522, 3.165, 6.568], [0.867, 2.142, 2.627], [11.469, 12.75, 4.488], [4.385, 14.048, 12.664], [9.35, 11.324, 0.316], [9.211, 12.261, 7.685], [10.459, 4.444, 9.663], [5.839, 8.262, 12.295], [14.605, 4.28, 10.931]], "Te": [[10.049, 6.789, 4.992], [7.651, 14.303, 12.018], [9.588, 2.477, 4.234], [6.422, 0.361, 6.175], [9.285, 8.043, 8.326], [9.476, 7.953, 2.507], [9.904, 2.66, 12.201], [5.076, 5.382, 8.465], [2.567, 11.807, 4.774], [4.406, 11.918, 10.462], [1.298, 14.884, 12.127], [12.628, 0.204, 2.652], [3.655, 3.014, 6.796], [13.918, 11.692, 5.608], [0.403, 0.552, 4.923], [13.536, 11.991, 12.253], [2.061, 2.793, 11.148], [12.818, 3.948, 0.339], [2.048, 12.523, 13.564], [7.259, 10.257, 8.755], [2.564, 14.404, 8.087], [10.261, 13.864, 14.37], [11.691, 6.407, 7.904], [3.059, 7.784, 5.988], [0.145, 7.063, 1.064], [3.67, 2.533, 2.741], [6.244, 12.507, 14.36], [6.898, 4.054, 1.054], [13.857, 9.342, 13.032], [14.269, 7.304, 5.46], [9.719, 10.566, 5.493], [0.305, 1.147, 14.389], [0.294, 0.942, 8.659], [0.949, 11.633, 8.688], [11.438, 11.176, 9.089], [12.065, 5.955, 12.809], [2.415, 14.492, 1.342], [6.958, 14.745, 9.227], [0.74, 10.444, 0.665], [12.672, 3.259, 6.044], [0.127, 8.933, 3.155], [12.322, 2.367, 8.68], [0.793, 6.107, 12.815], [6.211, 9.436, 3.89], [12.227, 7.234, 1.469], [6.59, 12.708, 5.462], [6.723, 0.097, 1.667], [8.708, 13.533, 3.011], [12.684, 8.001, 10.811], [3.598, 9.074, 13.773], [0.554, 5.514, 8.569], [9.791, 9.887, 12.896], [8.412, 6.726, 10.606], [4.506, 1.308, 14.54], [12.224, 14.897, 10.754], [14.776, 9.108, 8.748], [6.552, 5.389, 4.959], [7.571, 8.008, 14.68], [12.65, 1.851, 13.486], [3.875, 8.464, 9.71], [7.294, 1.797, 13.209], [9.906, 4.126, 0.943], [4.392, 11.63, 6.897], [0.434, 12.722, 2.29], [8.524, 3.376, 7.943], [4.76, 11.252, 1.29], [4.981, 1.485, 9.882], [11.958, 10.988, 1.507], [4.981, 5.192, 12.705], [3.679, 6.505, 1.748], [11.11, 14.626, 6.63], [0.578, 4.672, 3.928]]}}, "structure_relaxed_by_dft": {"cubic_cell_side_angstrom": 15.362, "positions_angstrom": {"Sb": [[7.064, 11.184, 11.489], [12.897, 5.813, 4.069], [3.254, 5.969, 10.649], [13.238, 9.655, 6.802], [7.234, 2.462, 3.27], [4.578, 13.537, 3.171], [7.387, 4.526, 10.113], [13.311, 13.335, 0.348], [3.712, 9.234, 3.425], [6.232, 7.983, 6.234], [10.381, 0.639, 1.722], [11.286, 12.206, 11.927], [2.5, 10.625, 11.502], [2.544, 4.646, 14.097], [6.91, 6.705, 2.403], [9.818, 5.438, 13.629], [12.805, 13.677, 8.486], [3.458, 0.579, 6.216], [3.657, 4.885, 4.676], [0.309, 3.263, 6.859], [1.03, 1.925, 3.106], [11.507, 12.844, 4.58], [4.703, 14.484, 13.058], [9.524, 11.561, 0.701], [8.883, 12.405, 7.84], [11.153, 4.727, 9.917], [5.96, 8.542, 12.368], [15.146, 4.22, 11.028]], "Te": [[10.606, 7.398, 4.692], [7.804, 15.023, 12.421], [9.962, 2.387, 3.961], [6.551, 0.512, 6.509], [9.717, 8.16, 8.44], [10.13, 8.354, 2.169], [9.912, 2.999, 12.16], [5.433, 5.802, 8.636], [2.675, 11.962, 4.726], [4.656, 12.386, 10.683], [0.527, 14.639, 12.252], [12.966, 15.226, 2.555], [3.424, 3.245, 7.145], [14.077, 12.165, 5.716], [0.46, 0.458, 5.446], [14.01, 11.855, 12.737], [2.091, 2.828, 11.987], [13.147, 3.67, 15.207], [2.198, 13.06, 13.783], [7.254, 10.205, 8.793], [2.826, 0.059, 9.058], [10.638, 13.768, 14.603], [12.314, 6.907, 8.344], [3.402, 8.042, 6.006], [0.604, 7.205, 1.431], [3.835, 2.343, 3.256], [6.381, 12.782, 14.679], [7.326, 4.233, 0.973], [13.038, 9.487, 13.879], [14.752, 7.499, 5.461], [9.75, 10.807, 5.701], [14.692, 0.283, 14.567], [14.875, 1.553, 9.378], [1.323, 12.018, 8.484], [11.581, 11.203, 9.128], [12.59, 5.94, 12.973], [2.515, 14.868, 1.666], [7.163, 0.034, 9.563], [0.903, 10.745, 0.719], [12.745, 3.502, 6.118], [0.309, 9.304, 3.203], [12.266, 2.236, 8.68], [0.896, 6.51, 12.748], [6.477, 9.704, 3.933], [13.278, 6.699, 1.316], [6.658, 13.168, 5.931], [6.865, 0.107, 1.544], [8.916, 13.91, 2.976], [12.74, 8.237, 11.313], [3.72, 9.458, 13.786], [0.511, 5.665, 8.727], [9.846, 9.315, 14.167], [8.924, 6.953, 10.815], [4.776, 1.455, 14.946], [11.224, 14.724, 10.695], [0.202, 9.493, 8.477], [6.764, 5.364, 5.015], [7.204, 8.618, 14.993], [12.379, 1.637, 13.37], [3.84, 8.651, 9.873], [7.098, 2.132, 13.409], [10.398, 4.172, 0.749], [3.96, 12.156, 7.203], [0.508, 13.019, 2.238], [9.164, 4.003, 7.997], [4.5, 11.591, 1.005], [4.886, 1.467, 10.26], [11.878, 10.643, 2.045], [4.994, 5.539, 12.993], [4.147, 6.599, 1.884], [10.991, 14.783, 6.609], [0.693, 4.587, 4.238]]}}, "structure_as_vasp_had_left_it": {"cubic_cell_side_angstrom": 15.309, "positions_angstrom": {"Sb": [[7.089, 11.106, 11.475], [12.687, 5.791, 4.047], [3.293, 5.878, 10.655], [13.077, 9.729, 6.845], [7.116, 2.472, 3.233], [4.507, 13.492, 3.088], [7.337, 4.422, 10.045], [13.28, 13.422, 0.504], [3.617, 9.214, 3.411], [6.19, 7.962, 6.187], [10.296, 0.677, 1.777], [11.237, 12.254, 12.052], [2.523, 10.533, 11.506], [2.665, 4.45, 14.117], [6.802, 6.756, 2.274], [9.779, 5.388, 13.592], [12.831, 13.672, 8.463], [3.413, 0.573, 6.113], [3.581, 4.932, 4.563], [0.318, 3.322, 6.775], [0.94, 2.002, 3.002], [11.526, 12.911, 4.531], [4.699, 14.372, 13.002], [9.691, 11.431, 0.858], [8.919, 12.376, 7.777], [11.075, 4.735, 9.904], [6.016, 8.449, 12.351], [15.172, 4.143, 11.032]], "Te": [[10.392, 7.339, 4.722], [7.771, 14.948, 12.333], [9.822, 2.419, 4.015], [6.494, 0.489, 6.415], [9.659, 8.202, 8.464], [9.932, 8.172, 2.126], [9.837, 2.977, 12.077], [5.387, 5.737, 8.563], [2.624, 11.92, 4.725], [4.674, 12.284, 10.64], [0.595, 14.509, 12.109], [12.887, 15.276, 2.708], [3.344, 3.23, 7.082], [14.051, 12.219, 5.778], [0.387, 0.565, 5.393], [13.968, 11.816, 12.785], [2.221, 2.748, 11.883], [13.132, 3.62, 15.203], [2.191, 12.958, 13.788], [7.242, 10.15, 8.741], [2.819, 15.285, 8.953], [10.529, 13.734, 14.627], [12.307, 6.904, 8.362], [3.353, 8.0, 5.995], [0.358, 7.307, 1.263], [3.75, 2.368, 3.17], [6.392, 12.678, 14.607], [7.266, 4.219, 0.914], [13.108, 9.345, 13.861], [14.543, 7.455, 5.507], [9.759, 10.783, 5.619], [14.897, 0.527, 14.345], [14.93, 1.563, 9.25], [1.354, 11.953, 8.513], [11.538, 11.233, 9.156], [12.567, 5.867, 12.89], [2.402, 14.848, 1.637], [7.169, 15.289, 9.476], [0.943, 10.627, 0.791], [12.613, 3.493, 6.077], [0.324, 9.175, 3.333], [12.277, 2.28, 8.663], [0.968, 6.364, 12.869], [6.433, 9.656, 3.87], [12.908, 6.897, 1.326], [6.611, 13.078, 5.839], [6.825, 0.072, 1.515], [8.873, 13.833, 3.008], [12.742, 8.166, 11.22], [3.741, 9.308, 13.785], [0.62, 5.676, 8.791], [10.072, 9.254, 14.177], [8.842, 6.892, 10.791], [4.735, 1.399, 14.884], [11.34, 14.755, 10.782], [0.146, 9.459, 8.469], [6.667, 5.354, 4.916], [7.29, 8.678, 14.99], [12.512, 1.665, 13.22], [3.896, 8.573, 9.88], [7.042, 2.115, 13.303], [10.357, 4.055, 0.733], [4.032, 12.072, 7.143], [0.457, 12.927, 2.288], [9.13, 3.993, 7.92], [4.397, 11.508, 0.9], [4.876, 1.415, 10.16], [12.247, 10.995, 2.003], [5.085, 5.456, 13.021], [3.969, 6.539, 1.842], [10.923, 14.777, 6.674], [0.605, 4.662, 4.096]]}}, "notes_on_the_results": {"why_null": "Values of youngs_modulus_gpa, bulk_modulus_gpa and shear_modulus_gpa that aren't known to be sound are left out."}, "run_times": ["melt and quench on a learned NEP in LAMMPS, and an anneal on PET-MAD-S 1.6, 6 runs (100 atoms): 712 to 1,167 s each on 4 vCPUs (AMD EPYC, Intel Xeon).", "r²SCAN+rVV10 relaxation in our DFT code, 5 runs (100 atoms): 83 to 278 s each on 8 vCPUs (AMD EPYC, Intel Xeon).", "r²SCAN optical spectrum and HSE06 levels in our DFT code, 5 runs (100 atoms): 151 to 214 s each on 16 vCPUs (AMD EPYC, Intel Xeon)."]}